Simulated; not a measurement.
{"formula": "C8H10N2O3", "space_group": "Cc", "property": "Bader charges", "method": {"name": "r²SCAN+rVV10, with Bader's analysis of the density", "program": "our DFT code", "known_error": "In our tests on over 100 crystals, our DFT code's and VASP's mean charges of an element differed by 0.01 e in the median, and by about 0.3 e at most, in perchlorates, where our DFT code's match a calculation with all the electrons."}, "notes": ["Sites are numbered by element in the order of the structure's list, and are given only where an element's atoms differ by 0.05 e or more.", "A Bader charge is not an oxidation state: in a salt it's usually smaller, and in an alloy it also counts how the atoms share the space.", "Our own script averages the atoms' charges, and gives any maximum of the density on a bond between two like atoms of a non-metal or metalloid to those atoms.", "The remaining notes are on the crystal's structure and ground state.", "In a crystal of molecules, the gap in r²SCAN+rVV10 was typically 35 to 45% narrower than by G₀W₀ in our tests."], "structure": {"cell": {"a": 13.727, "b": 8.477, "c": 8.012, "beta": 116.4}, "sites": [["C", "4a", 0, 0.0879, 0], ["C", "4a", 0.0083, 0.4231, 0.4257], ["C", "4a", 0.0742, 0.3137, 0.5848], ["C", "4a", 0.1081, 0.1166, 0.0255], ["C", "4a", 0.1907, 0.2035, 0.1573], ["C", "4a", 0.2494, 0.0864, 0.9702], ["C", "4a", 0.2575, 0.3986, 0.7152], ["C", "4a", 0.2822, 0.1833, 0.1209], ["H", "4a", 0.0273, 0.2691, 0.6545], ["H", "4a", 0.0578, 0.4685, 0.3612], ["H", "4a", 0.1063, 0.2143, 0.539], ["H", "4a", 0.1863, 0.2683, 0.2696], ["H", "4a", 0.2887, 0.0386, 0.8911], ["H", "4a", 0.3145, 0.4645, 0.4543], ["H", "4a", 0.3619, 0.2349, 0.1955], ["H", "4a", 0.4391, 0.1412, 0.8205], ["H", "4a", 0.4779, 0.3604, 0.6034], ["H", "4a", 0.4776, -0.023, 0.9744], ["O", "4a", 0.1437, 0.0449, 0.9099], ["O", "4a", 0.1643, 0.3972, 0.7303], ["O", "4a", 0.2712, 0.3352, 0.5898], ["N", "4a", 0.3347, 0.4792, 0.8602], ["N", "4a", 0.434, 0.4995, 0.3652]], "relaxed_in": "r²SCAN+rVV10", "starting_structure": "a measured one from the Crystallography Open Database"}, "values": {"mean_charges_e": {"C": 0.51, "H": 0.12, "O": -1.19, "N": -0.83}, "charges_of_unlike_sites_e": {"C1": 0.68, "C2": -0.03, "C3": 0.44, "C4": 0.43, "C5": -0.01, "C6": 0.43, "C7": 2.15, "C8": -0.01, "H1": 0.04, "H2": 0.04, "H3": 0.08, "H4": 0.12, "H5": 0.12, "H6": 0.51, "H7": 0.09, "H8": 0.04, "H9": 0.11, "H10": 0.01, "O1": -1.15, "O2": -1.16, "O3": -1.27, "N1": -0.89, "N2": -0.78}, "mean_basin_volumes_Å3": {"C": 9.4, "H": 6.2, "O": 14.7, "N": 13.2}}, "ground_state": {"method": "r²SCAN+rVV10", "program": "our DFT code", "energy_above_hull_meV_per_atom": 275, "magnetic_order": "none"}, "notes_on_the_results": {"notes": ["The remaining notes are on the crystal's structure and ground state.", "Its volume ends 11% smaller and its cell's b ends 9% shorter than in the measured structure from which it began. The calculation leaves out thermal and zero-point expansion."]}, "run_times": {"this_property": ["Our DFT code, r²SCAN+rVV10 single point with Bader charges (46 atoms, 96 k-points): 29 s on 16 vCPUs (AMD EPYC)."]}}